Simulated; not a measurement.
{"formula": "MnCl4", "space_group": "P2/c", "property": "magnetic ordering temperature, exchange couplings and magnons", "method": {"name": "r²SCAN+U+rVV10 (U = 1.7 eV on Mn) fit to collinear orders' energies, with a classical Monte Carlo", "program": "The DFT code and UppASD 6.0.2", "known_error": "On oxides and fluorides with a U it was mostly too low, and came within a quarter of the measured ordering temperature for 7 of 9 in our first test but only 1 of 11 in a second, where it gave 0.1 to 2 times the measured one, and it was far too high for a ferromagnetic iodide."}, "notes": ["The couplings are from the energies of collinear orders, with the relaxed crystal held. 17 runs were made, in cells of up to 20 atoms. The k-meshes have 36 to 72 points.", "The Curie–Weiss temperature is much rougher than an ordering temperature, and can have the wrong sign where couplings compete.", "With the same couplings, quantum spins S would have mean-field and Curie–Weiss temperatures (S + 1)/S times as large as these classical ones.", "With a U the couplings and magnons may still be too strong. Classical spins order too low, which can hide that in the temperature.", "The remaining notes are on the crystal's structure and ground state.", "In our tests on five chlorides and bromides, the gap in r²SCAN with a U was up to 1.5 eV too narrow.", "r²SCAN+U+rVV10 can choose the wrong magnetic order, or give one to a crystal that really has none."], "caution": "Some of these results are doubtful; see the notes after them.", "values": {"curie_temperature_K": null}, "structure": {"cell": {"a": 5.944, "b": 6.913, "c": 5.868, "beta": 108.48}, "sites": [["Mn", "2e", 0, 0.1388, 0.25], ["Cl", "4g", 0.226, 0.115, 0.9975], ["Cl", "4g", 0.244, 0.354, 0.4665]], "relaxed_in": "r²SCAN+U+rVV10 (U = 1.7 eV on Mn)", "starting_structure": "a calculated one, made by putting other elements into a structure from the Materials Project or the Crystallography Open Database and relaxing it with the learned potential PET-OMat"}, "ground_state": {"method": "r²SCAN+U+rVV10", "program": "dft", "energy_above_hull_meV_per_atom": 67, "magnetic_order": "ferromagnetic"}, "notes_on_the_results": {"notes": ["The fit is too poor for any of the figures below to be given as a value. Such a misfit comes from couplings of more than two spins, from orbitals that are filled differently in different orders, or from longer couplings than could be fitted.", "They are fitted to E = −Σ J e·e over pairs of unit vectors, so a positive J favours parallel spins. There are 7 couplings, out to 6.9 Å, which take in those of longer bonds. Of the couplings, 4 are too small to tell from none, and taken as none. The fit misses the energies by 0.99 meV per spin, where those energies span 8.7 meV per spin. The spins are Mn 3.0 μB, by the orders' net moments.", "The chief couplings in meV, each with the first atom's number of such neighbours: Mn–Mn +2.76 (2 at 3.51 Å), +1.19 (2 at 5.87 Å), +1.16 (2 at 5.94 Å).", "All of one atom's couplings add up to: Mn +10.2 meV.", "In the model this order is stable against every small turn, so no spiral, canting or other order lies lower.", "In a classical Monte Carlo (UppASD) it orders at 18 K, against 40 K in mean field. In one direction its order has next to no stiffness, since its layers or chains are hardly coupled or since couplings cancel, and a lone layer or chain of such spins never quite orders. So the Monte Carlo's figure is only an estimate: the temperature at which the order spreads across the finite sample that was simulated, or across one of its layers. Whether and where the real crystal orders would depend on its anisotropy and on quantum fluctuations, which are left out. The Curie–Weiss temperature is +40 K for these classical spins.", "Magnons, by UppASD's linear spin-wave theory without anisotropy: their band is 11 meV wide, and some spins twist almost freely, at least in one direction, so no stiffness is given for the long waves."]}, "run_times": {"this_property": ["r²SCAN+U+rVV10 single point, 2 runs (10 atoms, 72 k-points, spin-polarised): 47 to 74 s each on 4 vCPUs (Intel Xeon).", "r²SCAN+U+rVV10 single point, 15 runs (20 atoms, spin-polarised): from 9 s (45 k-points) to 23 s (48 k-points) on 16 vCPUs (Intel Xeon), summing to 3.9 min.", "UppASD, classical Heisenberg Monte Carlo temperature scan with the model's ground state and spin waves (2 spins and 6 couplings per cell, supercells of some thousands of spins): 28 s on 16 vCPUs (AMD EPYC).", "Together these used 78 vCPU-minutes."]}}